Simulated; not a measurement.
{"formula": "Ba2Ir3As4", "space_group": "Fmmm", "property": "optical response and colour of a metal", "method": {"name": "r²SCAN", "program": "dft", "known_error": "In our tests on 21 metals, its reflectance near 633 nm missed the measured one by 4 percentage points in the median, but by 19 to 28 in copper, TiN and AuAl₂, and in an earlier test by 38 in VN."}, "notes": ["The spectrum is that of independent particles, without local fields or spin–orbit coupling. The free electrons' damping isn't calculated, but taken as 0.1 eV. The transitions between bands are smeared by 0.1 eV, and their lifetimes, which would smooth peaks and dips, are left out.", "A reflectance is a flat surface's at normal incidence, and the colour is that of its mirror reflection in daylight. They and ε are means over polarisations. The film is free-standing and has that mean ε, and the sunlight is AM1.5G. The sphere is far smaller than the wavelength, and a value for a range is a mean over photon energy.", "The lowest plasmon is taken as the first energy at which ε₁ rises through zero with an ε₂ under 2, or under 5 if that zero is sharp. The strongest peak of energy loss can lie far higher. Over 8 eV ε₁ often grazes zero, so the plasmon can be many eV wide, and another zero could have counted. Its energy hasn't been tested against measurement."], "structure": {"cell": {"a": 5.91, "b": 10.12, "c": 14.246}, "sites": [["Ba", "8i", 0, 0, 0.3576], ["Ir", "4a", 0, 0, 0], ["Ir", "8e", 0.25, 0.25, 0], ["As", "16m", 0, 0.1649, 0.1267]], "relaxed_in": "r²SCAN", "starting_structure": "a calculated one from the Alexandria database"}, "values": {"unscreened_plasma_energy_of_free_electrons_eV": 1.73, "least_unscreened_plasma_energy_over_polarisations_eV": 1.41, "polarisation_of_plasmon_and_onset": "along a", "lowest_plasmon_eV": 11.12, "interband_onset_eV": null, "reflectance_percent": {"450 nm": 45, "550 nm": 44, "633 nm": 42, "650 nm": 41}, "permittivity_at_633_nm": {"ε1": 17, "ε2": 11}, "interband_ε2": {"0.5 eV": 5.7, "0.75 eV": 1.9, "1 eV": 3.9, "1.25 eV": 4.0, "1.5 eV": 4.5, "2 eV": 12, "3 eV": 18, "5 eV": 8.9}, "colour_CIELAB": {"L*": 72, "a*": -1, "b*": -1, "C*": 2}, "sunlight_absorbed_by_an_opaque_piece_percent": 61, "daylight_through_a_10_nm_film_percent": 27, "width_of_hyperbolic_range_eV": 0.02, "absorption_of_a_small_sphere_in_water_um2_per_um3": {"400 to 700 nm": 7.8, "700 to 1350 nm": 2.1}, "mean_interband_ε2_from_800_to_2500_nm": 3.7}, "ground_state": {"method": "r²SCAN", "program": "dft", "energy_above_hull_meV_per_atom": 80, "magnetic_order": "none"}, "notes_on_the_results": {"notes": ["The free electrons' plasma energy is 1.73 eV (2.1 along a, 1.4 along b and 1.6 along c). The plasmon is given for light polarised along a, where the crystal conducts best. That polarisation's ε₁ first rises through zero at 0.65 eV, but with an ε₂ of 3.9 that is too damped to count as a plasmon. With such a loss a zero counts only if its width is under a fifth of its energy, and this one's width is 0.15 eV, which depends on the assumed damping. The lowest zero that is sharp, or has little loss, is the plasmon at 11.12 eV.", "Up to 8 eV, the mean ε₂ of the transitions between bands has local peaks of 18 at 3.1 eV and 8.9 at 5.1 eV. For light polarised along a, the ε₂ of the transitions between bands is already over 1 at 0.3 eV, the lowest energy that is looked at, so no onset is given. A clear window, in which it stays under 1 just above the plasmon, is looked for only where the plasmon lies under 5 eV.", "At 633 nm, by axis, ε is 17 + 14i along a, 22 + 16i along b and 12 + 4.5i along c. Depending on the polarisation, it reflects 44% along a, 48% along b and 33% along c, a contrast of 15 points.", "Between 0.5 and 5 eV, a small sphere of it in water absorbs with its most prominent peak at 4.20 eV, where its cross-section for each volume is 56 μm² per μm³ and ε is −2.8 + 6.0i for the polarisation that absorbs most. The sphere's plasmon needs ε₁ near −3.5 and a small ε₂.", "From 3.18 eV to 4.50 eV, ε₁ is negative for one polarisation and positive for another, and that is the widest of several such stretches. But to count as hyperbolic it has to be larger in size than ε₂ in both, and no such range is 0.05 eV wide. Within that stretch it comes nearest at 3.72 eV, where ε is −4.8 + 9.5i along a, −5.9 + 10i along b and 6.9 + 11i along c."]}, "run_times": {"this_property": ["r²SCAN single point with independent-particle optics (9 atoms, 300 k-points, 150-point k-mesh for the optics, 152 bands, k·p interpolation between the k-points): 68 s on 4 vCPUs (AMD EPYC)."]}}